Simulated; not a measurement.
{"compound": "Mo(C11H19N2)3(NMe2)", "formula": "C35H63MoN7", "g_per_mol": 677.9, "ligands_with_charges_guessed_from_their_bond_lengths": {"C11H19N2": "CC(C)(C)c1cc(C(C)(C)C)[n-]n1, bound by 2 N", "NMe2": "C[N-]C, bound by 1 N"}, "crystal": "The start is a measured structure (at 133 K, Kerstin Most, 2003, Organometallics; COD 4062424). Some of its sites were disordered, and only one of each was kept. As it's used here, it's in P-1 and is made of molecules, with 2 C35H63MoN7 in a primitive cell.", "method": "Plane-wave PAW DFT in VASP 6.6.1, at 520 eV, without spin–orbit coupling. rev-vdW-DF2 relaxed the crystal, with its cell and in its starting symmetry unless a mode at Γ proved clearly unstable, and the free molecule. r²SCAN-D4, r²SCAN+rVV10 and, in all but the dearest crystals, PBE0-D4 are single points on those structures. The compound is taken to stay this crystal and to evaporate whole: melting, other crystal forms, the loss of a ligand and decomposition weren't calculated, so a value doesn't show that it can be sublimed. Each molecule is in a cube that keeps it over 9 Å from its images, with a dipole correction. The crystal's k-mesh is 2×2×1 for its energies, in a primitive cell of 9.8×10.6×19.6 Å, and repeats over at least 10.5 Å for its relaxation. PBE0's exact exchange is cut off at 7 Å in both phases. No larger or smaller molecule was tried in the vapour. Its vibrations weren't calculated, so it has no vapour pressure, and the crystal's stability is untested.", "known_errors": ["In a check against measurements, rev-vdW-DF2 met our marks for enthalpies and temperatures, but missed our mark for changes between like compounds. They're mostly halides, carbonyls, cyclopentadienyls and β-diketonates, with no amide or alkoxide. Some vibrations, single points and gases' shapes were redone after its first scores.", "On 69 measured crystals the enthalpy's mean error was 13% in rev-vdW-DF2, 13% in r²SCAN-D4, 19% in r²SCAN+rVV10 and 11% in PBE0-D4, with biases of +8%, +3%, +17% and +3%. Part of that is the measurements', as two of one compound differ by 13% on average, in the 39 that have several. In rev-vdW-DF2 the change between 92 like pairs was off by 14 kJ/mol (81% of its mean size), with the right sign in 40 of the 53 changes of 10 kJ/mol or more.", "On 29, the kelvins at which a measured pressure is reached were off by 8%, 12%, 8% and 12%, in that order of methods, and the pressures by a mean 1.0, 1.6, 1.0 and 1.7 powers of ten. For the 16 metal-organics, hypothetical packings included, log10 of the calculated pressure over the measured one averaged +1.2, +1.9, +0.1 and +2.4, and 9 M(acac)3's entropies of sublimation were 12 to 20% too high, which r²SCAN+rVV10's high enthalpies offset.", "Hypothetical packings were off by 24% in 25 enthalpies and 15% in 6 temperatures, in rev-vdW-DF2. The worst temperature, ZrBr4's, was off by -44%.", "A second DFT program, our DFT code, repeated 44 early crystals' static energies on the same structures. It differed by a mean 1.5% in r²SCAN+rVV10, but was always lower in rev-vdW-DF2: by 4 to 7% for compounds with carbon, and by up to 18% for halides.", "In small crystals, 680 eV (six tested) or finer grids (five) moved the static energies by 0.6% at most. Another 3 Å on the least vacuum and the mesh's least repeat (eleven) moved them by up to 0.3%, or 2% in SbI3. A larger cell for the vibrations moved six crystals' entropies by up to 1.6%, and their lowest optical modes by up to 7%, but in 39 whose first cell had forces of over 0.04 eV/Å it moved the entropy by up to 6%, and in 17 of those a low mode by 10 to 58%. ", "For a random 30 early molecules of over 35 atoms, a longer search of the gas's shapes, from another seed, gained at most 0.6 kJ/mol (0.3% of the static energy). "], "spin": {"net_unpaired_electrons": "2", "about": "The lowest that was found in r²SCAN, for the molecule in its starting shape. It's held in both phases, with the crystal's molecules parallel.", "others_in_kJ_per_mol_above_it": {"0": 88, "4": 281}}, "sublimation": [{"change": "Mo(C11H19N2)3(NMe2), crystal → Mo(C11H19N2)3(NMe2), gas", "static_energy_kJ_per_mol": {"rev-vdW-DF2": 167.5, "r²SCAN-D4": 143.1, "r²SCAN+rVV10": 172.9, "PBE0-D4": 134.3, "range": "38.6 kJ/mol, 25% of their mean size"}, "enthalpy_at_298_K_kJ_per_mol_guessed_as_2RT_less": {"rev-vdW-DF2": 162.6, "r²SCAN-D4": 138.2, "r²SCAN+rVV10": 168.0, "PBE0-D4": 129.3, "range": "38.7 kJ/mol, 26% of their mean size"}}], "parts_of_the_first_static_energy_kJ_per_mol": {"parting_the_rigid_molecules_in_rev-vdW-DF2": 179.3, "their_relaxing_in_the_gas_in_rev-vdW-DF2": -11.8, "the_D4_term_of_r²SCAN-D4": 115.7, "the_D4_term_of_PBE0-D4": 173.5}, "in_rev-vdW-DF2": {"mean_bonds_Å": {"measured": {"Mo–N": 2.158}, "relaxed_crystal": {"Mo–N": 2.16}, "gas": {"Mo–N": 2.164}}, "crystal": {"density_g_per_cm3": 1.211, "short_contacts_between_molecules_Å": {"C···H": 2.65, "H···H": 2.15, "C···C": 3.31}, "space_group": "P-1", "hall_symbol": "-P 1", "cell_Å_and_degrees": [9.805, 10.581, 19.611, 91.553, 103.86, 108.734], "fractional_sites": "Mo 0.8015 0.3458 0.7708; N 0.5767 0.2614 0.7689; N 0.6050 0.2880 0.8406; N 0.7960 0.3613 0.6646; N 0.7596 0.4685 0.6845; N 0.9235 0.5116 0.8474; N 0.0211 0.4936 0.8112; N 0.8353 0.1790 0.7934; C 0.3707 0.1443 0.7983; C 0.7758 0.4799 0.5733; C 0.1104 0.7049 0.8620; C 0.4355 0.1739 0.7418; C 0.4817 0.2169 0.8593; C 0.8081 0.3660 0.5972; C 0.7468 0.5420 0.6302; C 0.9749 0.6402 0.8782; C 0.1346 0.6100 0.8187; C 0.9759 0.1616 0.7908; C 0.7366 0.0586 0.8137; C 0.2055 0.0377 0.6510; C 0.4539 0.0223 0.6481; C 0.3944 0.2313 0.6173; C 0.3278 0.1246 0.9428; C 0.5128 0.3573 0.9702; C 0.6024 0.1600 0.9738; C 0.8245 0.2840 0.4803; C 0.7749 0.1228 0.5704; C 0.0264 0.2997 0.5891; C 0.8395 0.7766 0.6880; C 0.6787 0.7196 0.5634; C 0.5678 0.6379 0.6633; C 0.7291 0.6555 0.8819; C 0.9061 0.6279 0.9929; C 0.9651 0.8451 0.9397; C 0.1902 0.6368 0.7024; C 0.3875 0.7566 0.8127; C 0.3102 0.5056 0.7879; C 0.3728 0.1174 0.6650; C 0.4802 0.2150 0.9360; C 0.8570 0.2683 0.5596; C 0.7082 0.6682 0.6359; C 0.8941 0.6919 0.9228; C 0.2560 0.6271 0.7811; H 0.2581 0.0785 0.7955; H 0.7734 0.5132 0.5213; H 0.1822 0.8084 0.8792; H 0.9574 0.0784 0.7503; H 0.0297 0.1362 0.8425; H 0.0533 0.2542 0.7792; H 0.7884 0.0422 0.8679; H 0.6276 0.0670 0.8123; H 0.7201 0.9689 0.7780; H 0.1574 0.0000 0.5944; H 0.1441 0.1006 0.6653; H 0.1867 0.9505 0.6814; H 0.5752 0.0751 0.6612; H 0.4151 0.9845 0.5913; H 0.4322 0.9353 0.6787; H 0.3442 0.1888 0.5616; H 0.5132 0.2876 0.6238; H 0.3404 0.3025 0.6296; H 0.2391 0.1643 0.9177; H 0.3289 0.1195 0.9991; H 0.2987 0.0215 0.9181; H 0.6191 0.4259 0.9642; H 0.4237 0.3970 0.9458; H 0.5197 0.3570 0.0272; H 0.7130 0.2268 0.9712; H 0.5838 0.0592 0.9488; H 0.6027 0.1531 0.0298; H 0.8880 0.3854 0.4706; H 0.7048 0.2655 0.4569; H 0.8577 0.2119 0.4522; H 0.6535 0.0953 0.5482; H 0.7958 0.1088 0.6270; H 0.8142 0.0531 0.5440; H 0.0894 0.4028 0.5815; H 0.0632 0.2294 0.5617; H 0.0553 0.2898 0.6461; H 0.9406 0.8019 0.6686; H 0.8656 0.7422 0.7406; H 0.8117 0.8688 0.6934; H 0.7788 0.7456 0.5431; H 0.6487 0.8110 0.5677; H 0.5861 0.6443 0.5243; H 0.5854 0.5982 0.7147; H 0.4712 0.5624 0.6261; H 0.5407 0.7303 0.6694; H 0.6756 0.5463 0.8673; H 0.7193 0.7053 0.8332; H 0.6677 0.6895 0.9147; H 0.8611 0.5176 0.9831; H 0.8430 0.6613 0.0250; H 0.0232 0.6570 0.0243; H 0.9028 0.8830 0.9702; H 0.9632 0.8950 0.8910; H 0.0819 0.8746 0.9715; H 0.1566 0.7266 0.6964; H 0.0908 0.5484 0.6791; H 0.2735 0.6436 0.6723; H 0.4366 0.7541 0.8692; H 0.3534 0.8463 0.8073; H 0.4756 0.7685 0.7851; H 0.3505 0.4919 0.8437; H 0.4020 0.5185 0.7626; H 0.2196 0.4126 0.7620"}, "gas": {"Mo(C11H19N2)3(NMe2)": {"search": "The learned potential OrbMol-v2 relaxed 40 shaken starts, with any groups turned, and no other isomer tried. DFT relaxed the shape that it has in the crystal's start, and the potential's lowest. The second ended lower, by 3.9 kJ/mol.", "ligand_atoms_at_bonding_distance": "Mo has 7 N", "dipole_D_in_r²SCAN": 2.99, "structure_Å": "Mo -0.430 -0.320 0.461; N -0.442 -1.696 -1.093; N -1.675 -1.359 -1.591; N 1.532 -0.419 1.109; N 1.593 0.427 0.034; N -1.367 1.484 0.016; N -0.885 1.632 1.292; N -1.509 -1.476 1.587; C -0.960 -3.232 -2.610; C 3.543 0.516 1.110; C -1.292 3.658 0.454; C 0.017 -2.834 -1.694; C -2.004 -2.286 -2.506; C 2.697 -0.377 1.794; C 2.801 1.012 0.020; C -1.603 2.704 -0.524; C -0.815 2.941 1.576; C -1.797 -1.109 2.972; C -2.093 -2.775 1.263; C 1.522 -4.751 -2.224; C 1.300 -3.945 0.131; C 2.506 -2.542 -1.585; C -3.574 -3.539 -3.995; C -3.243 -1.074 -4.296; C -4.463 -1.945 -2.275; C 3.929 -2.356 2.663; C 1.685 -1.755 3.629; C 3.670 -0.299 4.082; C 4.648 2.395 -0.938; C 2.875 1.425 -2.431; C 2.301 3.286 -0.835; C -1.210 2.114 -2.910; C -3.548 2.236 -1.983; C -2.207 4.340 -2.305; C 0.896 2.578 3.347; C 0.128 4.904 2.796; C -1.432 3.313 3.957; C 1.327 -3.505 -1.346; C -3.313 -2.215 -3.263; C 2.983 -1.194 3.033; C 3.163 2.025 -1.042; C -2.137 2.855 -1.927; C -0.305 3.435 2.910; H -0.920 -4.098 -3.263; H 4.565 0.770 1.376; H -1.375 4.736 0.356; H -1.413 -1.875 3.672; H -2.890 -1.032 3.122; H -1.343 -0.140 3.217; H -3.188 -2.739 1.419; H -1.897 -3.054 0.224; H -1.686 -3.557 1.933; H 1.550 -4.486 -3.293; H 0.713 -5.482 -2.070; H 2.476 -5.239 -1.969; H 1.164 -3.079 0.794; H 2.247 -4.443 0.399; H 0.476 -4.654 0.311; H 3.459 -3.040 -1.338; H 2.418 -1.636 -0.972; H 2.542 -2.234 -2.643; H -2.794 -3.744 -4.745; H -4.542 -3.494 -4.520; H -3.606 -4.386 -3.290; H -3.071 -0.109 -3.799; H -2.419 -1.243 -5.008; H -4.186 -1.011 -4.866; H -4.555 -2.770 -1.550; H -5.419 -1.850 -2.816; H -4.283 -1.019 -1.710; H 4.872 -1.974 2.242; H 3.466 -3.017 1.917; H 4.166 -2.953 3.558; H 1.007 -0.941 3.932; H 1.915 -2.359 4.521; H 1.150 -2.394 2.911; H 4.625 0.099 3.706; H 3.882 -0.882 4.992; H 3.029 0.553 4.356; H 4.881 2.850 0.039; H 4.908 3.125 -1.720; H 5.291 1.510 -1.069; H 3.499 0.535 -2.610; H 3.094 2.166 -3.218; H 1.821 1.122 -2.518; H 2.506 3.742 0.148; H 1.229 3.044 -0.877; H 2.523 4.034 -1.615; H -1.135 1.046 -2.652; H -0.199 2.550 -2.899; H -1.607 2.196 -3.936; H -3.509 1.172 -1.707; H -3.963 2.322 -3.001; H -4.229 2.751 -1.286; H -2.591 4.445 -3.332; H -1.212 4.811 -2.263; H -2.882 4.895 -1.634; H 1.711 2.626 2.607; H 0.610 1.520 3.454; H 1.282 2.932 4.317; H -0.719 5.553 2.525; H 0.915 5.028 2.035; H 0.524 5.254 3.762; H -2.307 3.913 3.663; H -1.082 3.668 4.940; H -1.757 2.266 4.061"}}}, "run_times": ["r²SCAN single point on a molecule, to choose its spin, in VASP, 3 runs (106 atoms): 108 to 252 s each on 32 vCPUs (AMD EPYC).", "rev-vdW-DF2 relaxation of a crystal and its cell in VASP (212 atoms): 4,799 s on 32 vCPUs (AMD EPYC).", "single points on a crystal, up to r²SCAN+rVV10, in VASP (212 atoms): 1,643 s on 32 vCPUs (Intel Xeon).", "single points on a crystal, up to PBE0, in VASP (212 atoms): 15,076 s on 32 vCPUs (AMD EPYC).", "rev-vdW-DF2 single point on a molecule in its crystal's shape, in VASP (106 atoms): 568 s on 32 vCPUs (Intel Xeon).", "a search of a molecule's shapes, with the learned potential OrbMol-v2 (106 atoms): 724 s on 8 vCPUs (AMD EPYC).", "rev-vdW-DF2 relaxation of a molecule in VASP, 2 runs (106 atoms): 3,834 to 6,250 s each on 32 vCPUs (Intel Xeon).", "single points on a molecule, up to r²SCAN+rVV10, in VASP (106 atoms): 1,808 s on 32 vCPUs (AMD EPYC).", "single points on a molecule, up to PBE0, in VASP (106 atoms): 1,451 s on 32 vCPUs (Intel Xeon)."]}